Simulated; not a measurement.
{"formula": "Pt3GaSi2", "space_group": "P2_1/m", "property": "plasma frequency and Fermi velocity", "method": {"name": "r²SCAN", "program": "The DFT code and BoltzTraP2 26.3.1", "known_error": "In our tests on 28 metals, its plasma frequencies missed the measured ones by 13% in the median and were mostly too high, most of all in the magnets Fe and FeSn, at 1.7 and 2.6 times the measured."}, "notes": ["BoltzTraP2 interpolated the bands from 2241 irreducible k-points. The sums over the Fermi surface are at 300 K, without spin–orbit coupling. The plasma frequency is Drude's, unscreened. All electrons are taken to have one mean free path λ, which isn't calculated. Correlations that make electrons heavier are left out."], "values": {"plasma_frequency_eV": 4.02, "rms_fermi_velocity_1e5_m_per_s": 6.59, "resistivity_times_mean_free_path_1e-16_ohm_m2": 21.3, "lowest_plasma_frequency_eV": 3.34, "highest_plasma_frequency_eV": 4.78, "resistivity_times_mean_free_path_along_best_axis_1e-16_ohm_m2": 16.3, "resistivity_times_mean_free_path_along_worst_axis_1e-16_ohm_m2": 27.8}, "structure": {"cell": {"a": 6.063, "b": 3.527, "c": 8.804, "beta": 102.37}, "sites": [["Pt", "2e", 0.0867, 0.25, 0.154], ["Pt", "2e", 0.3129, 0.25, 0.8277], ["Pt", "2e", 0.3188, 0.25, 0.5029], ["Ga", "2e", 0.9554, 0.25, 0.6204], ["Si", "2e", 0.502, 0.25, 0.2886], ["Si", "2e", 0.7086, 0.25, 0.9633]], "relaxed_in": "r²SCAN", "starting_structure": "a calculated one from the Alexandria database"}, "ground_state": {"method": "r²SCAN", "program": "dft", "energy_above_hull_meV_per_atom": 106, "magnetic_order": "none"}, "notes_on_the_results": {"notes": ["The plasma frequency is 4.78 eV along b, 3.80 at 14° from [10−1] and 3.34 at 7° from [101], with a root mean square of 4.02. On their own k-mesh, these sums have 0.22 states per eV and atom at the Fermi level.", "The resistivity times λ is 16.3 × 10⁻¹⁶ Ω m² along b, 22.9 at 20° from [10−1] and 27.8 along [101], with a harmonic mean of 21.3."]}, "run_times": {"this_property": ["r²SCAN single point with band energies, 8 runs (12 atoms, 252 k-points): from 11 s (bands at 315 k-points) to 30 s (bands at 1,120 k-points) on 16 vCPUs, summing to 2.7 min.", "BoltzTraP2, band interpolation and Boltzmann transport, 4 runs (12 atoms, 6 bands): from 8 s (114 irreducible k-points) to 47 s (2,241 irreducible k-points) on 4 vCPUs (AMD EPYC), summing to 78 s.", "Together these used 48 vCPU-minutes."]}}